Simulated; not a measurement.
{"formula": "PuSi", "space_group": "Pnma", "property": "optical response and colour of a metal", "method": {"name": "r²SCAN", "program": "dft", "known_error": "In our tests on 21 metals, its reflectance near 633 nm missed the measured one by 4 percentage points in the median, but by 19 to 28 in copper, TiN and AuAl₂, and in an earlier test by 38 in VN."}, "notes": ["The spectrum is that of independent particles, without local fields or spin–orbit coupling. The free electrons' damping isn't calculated, but taken as 0.1 eV. The transitions between bands are smeared by 0.1 eV, and their lifetimes, which would smooth peaks and dips, are left out.", "A reflectance is a flat surface's at normal incidence, and the colour is that of its mirror reflection in daylight. They and ε are means over polarisations. The film is free-standing and has that mean ε, and the sunlight is AM1.5G. The sphere is far smaller than the wavelength, and a value for a range is a mean over photon energy. The dip is the lowest clear local minimum from 390 to 750 nm, and its place is only rough.", "These are the figures of the magnetic order that is given, and can change much with that order. The plasma energy and colour can be far off if the moments are false. Correlation, which makes the electrons of a narrow f band heavier, is left out, so the real plasma energies are probably lower. r²SCAN misplaces the f levels of Pu, so the transitions from or to them are unreliable.", "The lowest plasmon is taken as the first energy at which ε₁ rises through zero with an ε₂ under 2, or under 5 if that zero is sharp. The strongest peak of energy loss can lie far higher. Over 8 eV ε₁ often grazes zero, so the plasmon can be many eV wide, and another zero could have counted. Its energy hasn't been tested against measurement.", "The remaining notes are on the crystal's structure and ground state.", "A partly filled 5f shell has several states in r²SCAN, and a calculation can end in one that is up to 0.1 eV per atom above the lowest, with another gap and another ranking of the magnetic orders. In our tests, r²SCAN's volumes for metals with moments on plutonium ran from 6% too small to 10% too large.", "The ground state's moments on plutonium are the spins alone, without the orbital moments that spin–orbit coupling brings. The real moments on plutonium, and their order, may be quite different, and in many such metals they vanish.", "DFT can miss strong correlation in the 5f bands of plutonium, so the real states at the Fermi level may be quite different.", "r²SCAN can give a metal moments that are too large, or that the real one lacks, and can choose the wrong order."], "caution": "The crystal's structure or ground state is in some doubt; see the notes after the results.", "values": {"unscreened_plasma_energy_of_free_electrons_eV": 1.88, "least_unscreened_plasma_energy_over_polarisations_eV": 1.77, "polarisation_of_plasmon_and_onset": "along b", "lowest_plasmon_eV": 14.29, "interband_onset_eV": null, "reflectance_percent": {"450 nm": 44, "550 nm": 42, "633 nm": 43, "650 nm": 43}, "permittivity_at_633_nm": {"ε1": 8.5, "ε2": 15}, "dip_in_reflectance": {"wavelength_nm": 560, "reflectance_percent": 42}, "interband_ε2": {"0.5 eV": 25, "0.75 eV": 22, "1 eV": 23, "1.25 eV": 19, "1.5 eV": 18, "2 eV": 15, "3 eV": 15, "5 eV": 9.4}, "colour_CIELAB": {"L*": 71, "a*": 1, "b*": -2, "C*": 2}, "sunlight_absorbed_by_an_opaque_piece_percent": 54, "daylight_through_a_10_nm_film_percent": 30, "width_of_hyperbolic_range_eV": 0.0, "absorption_of_a_small_sphere_in_water_um2_per_um3": {"400 to 700 nm": 11, "700 to 1350 nm": 5.2}, "mean_interband_ε2_from_800_to_2500_nm": 21}, "structure": {"cell": {"a": 8.057, "b": 3.839, "c": 5.796}, "sites": [["Pu", "4c", 0.1775, 0.25, 0.1059], ["Si", "4c", 0.0316, 0.25, 0.6186]], "relaxed_in": "r²SCAN", "starting_structure": "a measured one from the Crystallography Open Database"}, "ground_state": {"method": "r²SCAN", "program": "dft", "energy_above_hull_meV_per_atom": 0, "magnetic_order": "ferromagnetic"}, "notes_on_the_results": {"notes": ["The free electrons' plasma energy is 1.88 eV (1.8 along a, 2.1 along b and 1.8 along c). The plasmon is given for light polarised along b, where the crystal conducts best. That polarisation's ε₁ first rises through zero at 0.31 eV, but with an ε₂ of 45 that is too damped to count as a plasmon. The lowest zero that is sharp, or has little loss, is the plasmon at 14.29 eV.", "For light polarised along b, the ε₂ of the transitions between bands is already over 1 at 0.3 eV, the lowest energy that is looked at, so no onset is given. A clear window, in which it stays under 1 just above the plasmon, is looked for only where the plasmon lies under 5 eV.", "At 633 nm, depending on the polarisation, it reflects 40% along a, 47% along b and 43% along c, a contrast of 7 points.", "The absorption of a small sphere of it in water has no strong, clear peak between 0.5 and 5 eV, but rises to 51 μm² per μm³ by 5 eV. The sphere's plasmon needs ε₁ near −3.5 and a small ε₂.", "From 3.56 eV to 5.30 eV, ε₁ is negative for one polarisation and positive for another. But to count as hyperbolic it has to be larger in size than ε₂ in both, and no such range is 0.05 eV wide. Within that stretch it comes nearest at 3.76 eV, where ε is 3.6 + 14i along a, −1.9 + 13i along b and 3.1 + 14i along c.", "The remaining notes are on the crystal's structure and ground state.", "Spin–orbit coupling takes the ground state's density of states at the Fermi level from 0.40 to 0.75 per eV per atom. So large a change may come from a sharp peak, and is then unreliable."]}, "run_times": {"this_property": ["r²SCAN single point with independent-particle optics (8 atoms, 490 k-points, 99 empty bands, spin-polarised): 30 min on 16 vCPUs (AMD EPYC)."]}}